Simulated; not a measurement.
{"formula": "LaDy3S6", "space_group": "P2_1/m", "property": "refractive index and optical absorption", "method": {"name": "r²SCAN by independent particles, moved to HSE06's gap, without excitons, local fields, phonons or spin–orbit coupling", "program": "our DFT code", "known_error": "We have no test with 4f electrons held in the core, and in our tests on 54 other crystals with direct gaps over 1.2 eV, it missed the refractive index measured below the gap by 3% on average."}, "notes": ["The 4f electrons of Dy are held in the core, so every transition from or to them is missing, and the real crystal can absorb light below these onsets. r²SCAN misplaces the f levels of La, so the transitions from or to them are unreliable.", "The onsets share the error of HSE06's gap. In our tests on six semiconductors with 4f electrons in the core, HSE06's gap was narrower than the measured one, mostly an edge of absorption, by 0.35 eV on average and by up to 0.6.", "The remaining notes are on the crystal's structure and ground state.", "Dy is calculated as trivalent, with its 4f electrons held in the core, so their moment and levels are left out. Its PAW file is pslibrary's, regenerated with an added f projector that was set by agreement with VASP.", "The gap in r²SCAN is typically 20 to 30% too narrow, by our tests."], "caution": "Some of these results are doubtful; see the notes after them.", "structure": {"cell": {"a": 11.102, "b": 4.013, "c": 11.377, "beta": 108.77}, "sites": [["La", "2e", 0.0509, 0.25, 0.195], ["Dy", "2e", 0.1614, 0.25, 0.5877], ["Dy", "2e", 0.4446, 0.25, 0.333], ["Dy", "2e", 0.6791, 0.25, 0.0016], ["S", "2e", 0.1202, 0.25, 0.963], ["S", "2e", 0.3935, 0.25, 0.5567], ["S", "2e", 0.478, 0.25, 0.1108], ["S", "2e", 0.7308, 0.25, 0.7707], ["S", "2e", 0.8026, 0.25, 0.2514], ["S", "2e", 0.9177, 0.25, 0.5923]], "relaxed_in": "r²SCAN", "starting_structure": "a calculated one from the Alexandria database"}, "values": {"refractive_index_at_long_wavelengths": 2.49, "electronic_permittivity": 6.19, "refractive_index_at_589_nm": 2.66, "refractive_index_at_589_nm_by_polarisation": {"along a": 2.64, "along b": 2.66, "perpendicular to the ab plane": 2.67}, "birefringence_at_long_wavelengths": 0.024, "birefringence_at_589_nm": 0.03, "abbe_number": null, "onset_of_direct_absorption_at_1_per_μm_eV": 2.57, "onset_above_band_gap_eV": 0.74, "onset_of_direct_absorption_at_10_per_μm_eV": 3.69, "direct_absorption_at_589_nm_per_μm": 0.024, "efficiency_of_an_ideal_solar_cell_0.5_μm_thick_by_direct_absorption_percent": 8.4}, "ground_state": {"method": "r²SCAN", "program": "our DFT code", "energy_above_hull_meV_per_atom": 0, "magnetic_order_without_4f_moments": "none"}, "notes_on_the_results": {"notes": ["Every transition is moved up by 0.45 eV, which makes the least direct gap 1.83 eV, as in HSE06. That is also its band gap.", "The transition across r²SCAN's least direct gap, at Γ, is forbidden or nearly so: its Kane energy 2|p|²/m is under 0.01 eV. The first transition at that point whose mean Kane energy is 1 eV or more lies 1.68 eV higher.", "Direct absorption that is under 1 per μm, but can still matter in a thick piece, begins at the least direct gap of 1.83 eV.", "Some polarisation reaches 1 per μm at 2.44 eV, and at 2.68 eV all of them do, a spread of 0.23 eV.", "Up to 9 eV, the mean ε₂, smoothed, has a peak of 8.9 at 7.2 eV.", "Light of 589 nm lies above the direct gap, so the index there is the real part of a complex one, which we haven't tested and which can change fast with the wavelength. The mean index rises by 0.1614 from 656 to 486 nm, for an Abbe number of 10.3, which doesn't count, since the crystal absorbs at or near those wavelengths.", "Sunlight (AM1.5G) offers 18.9 mA/cm² above the band gap of 1.83 eV, of which a film 500 nm thick on a mirror, with no reflection at its front, absorbs 6.1. With only the radiative loss of a perfect absorber with that gap, a film's efficiency would be 8.4%."]}, "run_times": {"this_property": ["Our DFT code, HSE06 single point (20 atoms, 36 k-points): 39 min on 32 vCPUs (Intel Xeon).", "Our DFT code, r²SCAN single point with independent-particle optics, 2 runs (20 atoms, 40 k-points): 39 s (1 k-point for the optics, 84 empty bands) and 17 min (143 empty bands) on 4 vCPUs (Intel Xeon).", "Together these used 22 vCPU-hours."]}}